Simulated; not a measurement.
{"formula": "Pt2Sn3", "space_group": "P6_3/mmc", "property": "dilute substitutional solute", "of": {"solute": "Al"}, "method": {"name": "r²SCAN supercell, relaxed in a fixed cell and corrected for its strain", "program": "dft", "known_error": "In pure non-magnetic metals, plain r²SCAN missed 22 measured heats of solution by 0.13 eV on average and up to 0.5, 32 changes of volume by 0.6 Å³ and up to 3.8, with transition metals' the worst, and 18 bindings with a vacancy by 0.07 eV and up to 0.2, and all three heats at saturation were 0.3 to 0.7 eV too high; no compound was checked."}, "notes": ["One atom of Al took the place of one of Sn or Pt in a supercell of 70 atoms that repeats every 11.6 Å, and the atoms were relaxed in the fixed cell. Each of three unlike sites was calculated.", "An element's sites are numbered in the order in which the structure lists them.", "The values leave out spin–orbit coupling."], "values": {"replaces": "Sn", "site": ["Sn", "4f", "1/3", "2/3", 0.5711], "heat_of_solution_from_its_element_eV": -0.93, "chemical_potential_of_the_replaced_atom_for_that_heat_from_its_element_eV": -0.13, "heat_of_solution_at_saturation_eV": 0.18, "change_of_volume_Å3_per_solute_atom": -8.5}, "structure": {"cell": {"a": 4.37, "c": 13.058}, "sites": [["Pt", "4f", "1/3", "2/3", 0.1429], ["Sn", "2b", 0, 0, 0.25], ["Sn", "4f", "1/3", "2/3", 0.5711]], "relaxed_in": "r²SCAN", "starting_structure": "a measured one from the Crystallography Open Database"}, "ground_state": {"method": "r²SCAN", "program": "dft", "energy_above_hull_meV_per_atom": 0, "magnetic_order": "none"}, "notes_on_the_results": {"notes": ["Its heat of solution on Sn2 is −0.93 eV, counted from fcc Al (space group Fm-3m), so dissolving it gives off heat. That is for the growth of the host that favours the solute most, with a chemical potential, counted from the element at 0 K, of −0.13 eV for Sn, in equilibrium with solid PtSn from the Materials Project. The heat would be −0.35 eV on Sn1 and 0.34 eV on Pt, in the growth that favours each. So those differences needn't be site preferences. The Al prefers the site of Sn2 to that of Pt by 1.35 eV where the host is grown poorest in Sn, and the site of Sn2 to that of Pt by 1.20 eV where it is poorest in Pt. At saturation the heat on Sn2 is 0.18 eV, with chemical potentials, counted from the elements at 0 K, of −1.05 eV for Al and −0.07 eV for Sn, in equilibrium with solid PtSn₂ from the Materials Project and solid PtAl from the Materials Project. The higher the heat at saturation, the less dissolves.", "With the Al on Sn2, relaxing moves the nearest atoms: 4 Pt by up to 0.17 Å inwards; 3 Sn by 0.06 Å inwards. The Al ends 0.08 Å off the site, and as nearest neighbours has 4 Pt at 2.55 to 2.72 Å and 3 Sn at 3.03 Å. By the cell's stress and the host's bulk modulus, each atom of Al would shrink the crystal by 8.5 Å³, or 39% of a mean atom's volume. For the fixed cell's strain, 0.01 eV has been taken off its energy there. This state has no moments, and no run started with one on the solute.", "On Sn1 the Al would change the volume by −6.6 Å³, and has 6 Pt at 2.83 Å and 6 Sn at 3.41 Å. On Pt it would change the volume by +6.3 Å³, and has 1 Pt at 2.47 Å and 7 Sn at 2.75 to 3.00 Å.", "No site between the atoms was calculated. Each cell was relaxed again after the Al had been pushed 0.3 Å off its place, so that no symmetry could hold it. That gained no more than 0.02 eV. A lower form may still have been missed. Zero-point motion and the entropy of vibrations are left out."]}, "run_times": {"this_property": ["Choice of a supercell: 2 s on 16 vCPUs (AMD EPYC).", "r²SCAN single point, 3 runs (10 atoms, 875 k-points): 24 to 25 s each on 4 vCPUs (AMD EPYC), summing to 74 s.", "r²SCAN single point, 6 runs (70 atoms): from 1.7 min (18 k-points, spin-polarised) to 4.6 min (5×5×5 k-mesh) on 16 vCPUs, summing to 16 min.", "r²SCAN relaxation in a fixed cell, 9 runs (70 atoms, 18 k-points): from 49 s (4 steps) to 2.6 min (5 steps) on 16 vCPUs (AMD EPYC), summing to 14 min.", "Together these used 8.0 vCPU-hours.", "Its runs, timed or not, include those on the perfect crystal, but not any shared ones behind its elements' energies and its competing phases."]}}